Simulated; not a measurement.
{"formula": "CuGeO3", "space_group": "Pmma", "property": "lattice thermal conductivity", "of": {"temperature_K": 300}, "method": {"name": "the phonons' Boltzmann equation with three-phonon, four-phonon and isotope scattering but none by spins, and wave-like tunnelling between branches, on forces from r²SCAN+rVV10", "program": "Our DFT code, phono3py 4.13 and FourPhonon 1.3, with our own scripts for the force constants", "known_error": "In our test of r²SCAN near 300 K on 44 crystals that are bonded in three dimensions, it lay typically 13% above single crystals' measured values and 50% above polycrystals', and one in ten was off by a factor of 2. None of those was a metal or a magnet, or held hydrogen."}, "notes": ["The conductivity is a mean over directions, for the perfect lattice as it is at 0 K, whether or not that survives to this temperature.", "The force constants were fitted to the forces in 64 randomly displaced supercells, with Born charges found by perturbation theory in our DFT code with PBEsol+U, on the crystal as relaxed in that.", "The forces are those of its antiferromagnetic order at 0 K. Heat that the spins carry is left out, and so is their scattering of phonons. In our test at 300 K, MnF₂, MnO and MnTe, and NiO and Fe₂O₃ with a U, came out at 0.7 to 1.4 times their measured conductivities, but Cr₂O₃ at 3.4 times.", "The strongest bonds set the cubic forces' share, which says little of a loosely held atom.", "The carriers' medians are weighted by the heat that each mode carries, and that of the free path needn't be the product of the other two. These medians follow whichever modes still carry the heat, so more scattering can raise them.", "The carriers' speed along a direction is only its part that way, and the figures that name no direction are of the mean.", "Branches are counted from the lowest at each wavevector.", "The phonons' mesh has 935 wavevectors, and a listed mode's share of the heat is that of all its equivalent wavevectors together. The modes nearest Γ also stand for the longer waves that the mesh misses, so their shares, and those of the lowest frequencies, depend on the mesh. The four-phonon rates are sampled at random, so the lifetime and share of a mode that is scattered mostly that way can be far off.", "Tunnelling between branches is in the conductivity, and is left out of the shares of the heat and of the medians. Tunnelling isn't calculated again for any figure in grains, with one isotope or without four-phonon scattering.", "The grains' walls are taken to scatter every phonon.", "The heat capacity and the diffusivity too are the vibrations' alone.", "Wavevectors q are in the reciprocal axes of the conventional cell.", "The remaining notes are on the crystal's structure and ground state.", "Without a U, the gap in r²SCAN+rVV10 of a compound with moments on an open d shell can be several times too narrow.", "r²SCAN+rVV10 can choose the wrong magnetic order, or give one to a crystal that really has none."], "values": {"conductivity_W_per_m_K": 9.8, "conductivity_by_axis_W_per_m_K": {"a": 5.2, "b": 21, "c": 3.6}, "isotopically_pure_conductivity_W_per_m_K": 10, "conductivity_in_100_nm_grains_W_per_m_K": 7.6, "lattice_thermal_diffusivity_mm2_per_s": 3.8, "isochoric_heat_capacity_MJ_per_m3_K": 2.59, "heat_carriers": {"median_free_path_nm": 17, "median_speed_km_per_s": 2.8, "median_lifetime_ps": 5.0, "percent_of_heat_capacity_that_carries_half_the_heat": 3.9}, "heat_carriers_along_the_best_direction": {"median_speed_km_per_s": 3.1, "median_lifetime_ps": 4.7, "percent_of_heat_capacity_that_carries_half_the_heat": 3.1}, "heat_carriers_along_the_worst_direction": {"median_speed_km_per_s": 1.6, "median_lifetime_ps": 13, "percent_of_heat_capacity_that_carries_half_the_heat": 0.4}, "frequency_below_which_heat_is_carried_cm-1": {"50%": 103, "90%": 244}, "percent_of_heat_by_frequency_cm-1": {"0 to 50": 22, "50 to 100": 27, "100 to 150": 23, "150 to 200": 14, "200 to 250": 5, "250 to 300": 4, "300 to 350": 1, "350 to 400": 1, "over 400": 4}, "percent_of_heat_by_branch": {"1": 10, "2": 18, "3": 10, "4": 12, "5": 12, "6": 8, "7 to 30": 30}, "modes_that_carry_the_most_heat": [{"branch": 2, "at": "q = (1/5, 0, 0)", "equivalent_wavevectors": 2, "frequency_cm-1": 23, "speed_km_per_s": 2.8, "lifetime_ps": 140, "percent_of_heat": 1.9}, {"branch": 2, "at": "q = (0, 0, 1/11)", "equivalent_wavevectors": 2, "frequency_cm-1": 16, "speed_km_per_s": 2.5, "lifetime_ps": 220, "percent_of_heat": 1.8}, {"branch": 4, "at": "q = (1/5, 1/17, 1/11)", "equivalent_wavevectors": 8, "frequency_cm-1": 62, "speed_km_per_s": 5.6, "lifetime_ps": 12, "percent_of_heat": 1.8}, {"branch": 2, "at": "q = (0, 1/17, 0)", "equivalent_wavevectors": 2, "frequency_cm-1": 19, "speed_km_per_s": 3.1, "lifetime_ps": 130, "percent_of_heat": 1.8}, {"branch": 2, "at": "q = (1/5, 0, 1/11)", "equivalent_wavevectors": 4, "frequency_cm-1": 28, "speed_km_per_s": 2.6, "lifetime_ps": 75, "percent_of_heat": 1.4}, {"branch": 4, "at": "q = (0, 1/17, 2/11)", "equivalent_wavevectors": 4, "frequency_cm-1": 66, "speed_km_per_s": 6.1, "lifetime_ps": 16, "percent_of_heat": 1.2}, {"branch": 1, "at": "q = (0, 1/17, 0)", "equivalent_wavevectors": 2, "frequency_cm-1": 17, "speed_km_per_s": 2.4, "lifetime_ps": 150, "percent_of_heat": 1.1}, {"branch": 4, "at": "q = (2/5, 1/17, 0)", "equivalent_wavevectors": 4, "frequency_cm-1": 71, "speed_km_per_s": 5.7, "lifetime_ps": 15, "percent_of_heat": 1.0}], "heat_capacity_weighted_anharmonic_linewidth_percent_of_frequency": 1.9, "cubic_forces_at_classical_thermal_displacements_percent_of_harmonic": 16, "four_phonon_percent_of_heat_carrying_phonons_scattering": 15, "tunnelling_percent_of_conductivity": 2}, "structure": {"cell": {"a": 8.23, "b": 2.947, "c": 4.819}, "sites": [["Cu", "2a", 0, 0, 0], ["Ge", "2f", 0.25, 0.5, 0.4337], ["O", "2e", 0.25, 0, 0.6403], ["O", "4j", 0.0776, 0.5, 0.2222]], "relaxed_in": "r²SCAN+rVV10", "starting_structure": "a measured one from the Crystallography Open Database"}, "ground_state": {"method": "r²SCAN+rVV10", "program": "our DFT code", "energy_above_hull_meV_per_atom": 61, "magnetic_order": "antiferromagnetic"}, "notes_on_the_results": {"notes": ["The conductivity would be 34% higher without four-phonon scattering, and 5% lower in the relaxation-time approximation. The rise without four-phonon scattering is more than those collisions' share suggests, partly since it rests on modes with little other scattering, which are sampled coarsely.", "Our own correction for the longest sound waves, which phono3py's mesh samples poorly, gives 6% of the conductivity.", "A separate calculation of its harmonic spectrum, by frozen waves, found no imaginary mode at its own wavevectors.", "The remaining notes are on the crystal's structure and ground state.", "An estimate puts this formula's other structure higher. It rests on a stored DFT result in VASP's r²SCAN+rVV10, shifted by a fit to the scale of our DFT code's r²SCAN+rVV10. Only the shift depends on a structure that a learned potential relaxed."]}, "run_times": {"this_property": ["Drawing of randomly displaced supercells: 2 s on 4 vCPUs (Intel Xeon).", "Our DFT code, r²SCAN+rVV10 single point, 68 runs (spin-polarised): from 78 s (80 atoms, 2×2×2 k-mesh) to 9.8 min (100 atoms, 12 k-points) on 16 vCPUs, summing to 3.4 h.", "Our DFT code, PBEsol+U single point, 4 runs (20 atoms, spin-polarised): from 10 s (24 k-points, light settings) to 36 s (54 k-points) on 4 vCPUs, summing to 75 s.", "Our DFT code, PBEsol+U search for the lowest filling of the orbitals, 2 runs (20 atoms, 12 k-points, spin-polarised, light settings): 7 to 9 s each on 4 vCPUs.", "Our DFT code, PBEsol+U relaxation, 2 runs (20 atoms, spin-polarised): 41 s (180 k-points, 2 steps) and 2.3 min (54 k-points, 11 steps) on 16 vCPUs (Intel Xeon).", "Our DFT code, PBEsol+U single point with band energies, 3 runs (20 atoms, 180 k-points, spin-polarised): from 9 s (bands at 6 k-points) to 19 s (bands at 22 k-points) on 16 vCPUs (AMD EPYC), summing to 44 s.", "Our DFT code, PBEsol+U DFPT permittivity and Born charges with their ground state (20 atoms, 72 k-points, 288-point k-mesh for the field's response in a reduced basis, spin-polarised): 3.2 min on 16 vCPUs (AMD EPYC).", "phono3py and FourPhonon, phonon Boltzmann transport with three-phonon scattering and randomly sampled four-phonon processes, after a fit of force constants to given forces (10 atoms, 935 three-phonon q-points): 2.8 min on 16 vCPUs (AMD EPYC).", "Together these used 56 vCPU-hours."]}}